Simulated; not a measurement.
{"material": "Bi(0001) on SrMoO₄(001) (scheelite structure)", "family": "metal films on oxides and halides", "design": {"metal": "Bi(0001)", "substrate": "SrMoO4(001)"}, "interface": "Bi(0001) on SrMoO₄(001) (scheelite structure)", "metal_structure": "α-arsenic", "model": "A clean film on a clean face, at 0 K. It is strained to a common cell with at least six of its atoms to a layer, and never to a smaller one or a multiple of that, even where the two lattices match, so it usually meets the face at many different sites. The work of adhesion is the work to part them, or twice the metal's surface energy if that is less. The contact angle follows from it by the Young–Dupré equation.", "method": "r²SCAN+rVV10 with PAW at 450 eV, in the DFT code. The learned potential PET-MAD searched for the face's reconstruction and the film's placing, and DFT relaxed the lowest that it found, with the ceramic's lower half held and the film's outer layers rigid. There is no dipole correction. Each material's crystal and surface energy, and an insulator's band edges, were calculated once beforehand, and aren't among this design's timed runs.", "check_against_measurements": {"summary": "The work of adhesion was compared with published wetting, mostly read at second hand (Harding 1970, Ogino 1973, Li 1992, Gladkikh 2015, and others). Nearly all is of liquid drops, whose works were divided by 0.78, the median ratio of the liquids' measured tensions to the calculated surface energies. On 46 pairs, changes were 0.73 J/m² off, against 0.84 for predicting none, but changes of substrate alone were no better than predicting none, and Fe, Co and Ni on silica came out about 1 J/m² too low. So the least change is supported only for a change of metal. A single contact angle, fitted to all pairs, does better, at 0.60. Pairs that reacted in the laboratory were left out, though some are allowed here, such as Ti on MgO. The angle was not scored, and the height and the barrier are unchecked. Three pairs that were found later, on Y₂O₃ and BaTiO₃, were missed by 0.4 to 0.6 J/m², and leave those figures nearly as they are. Only 16 of the listed crystals were compared, so the rest are unchecked, as are films of Sb, Bi and compounds.", "properties": {"work of adhesion": {"bar": "missed, with an error in a change of 0.73 J/m² where at most 0.45 was allowed, and 73% of signs right where 80% were needed", "least_change_taken_as_resolved": "0.8 J/m²"}}, "failed": {"a work of adhesion's change between two substrates": "an error in a change of 0.68 J/m², against a bar of 0.45 and 0.60 for predicting no change"}}, "known_limit": "The work to part is the strained film's, while the metal's surface energy is the unstrained one. The contact angle, the cap on the work of adhesion and any interface energy therefore mix the two, and may be biased where the strain changes the film's area by over 5%, as it does in this cell. The size of that bias wasn't calculated.", "warnings": ["A barrier below about 1 eV may be no barrier at all, since r²SCAN's Fermi level stops near its own conduction edge, which lies up to 0.8 eV below HSE06's.", "There is no Hubbard U, and no spin unless the metal is a magnet, so electrons that pass to the oxide's cations are poorly described.", "There is no spin–orbit coupling, which weakens the bonds of metallic bismuth, and lowers the conduction edge of a compound of lead or bismuth."], "work_of_adhesion_J_per_m2": 0.3, "work_to_part_J_per_m2": 0.3, "work_to_part_before_sides_relax_J_per_m2": 0.31, "work_to_part_by_PET_MAD_J_per_m2": 0.16, "given_back_as_sides_relax_J_per_m2": {"film": 0.01, "ceramic": 0.0}, "contact_angle_degrees": 92, "metal_surface_energy_J_per_m2": 0.31, "ceramic_surface_energy_mean_of_both_faces_J_per_m2": 0.67, "first_layer_above_highest_ceramic_atom_angstrom": 2.79, "first_layer_to_nearest_ceramic_atom": {"Bi–O": {"least_angstrom": 3.22, "mean_angstrom": 3.51, "film_atoms": 9, "film_atoms_near_the_least": 5, "near_means_within_angstrom": 0.35}, "Bi–Sr": {"least_angstrom": 3.74, "mean_angstrom": 4.3, "film_atoms": 9, "film_atoms_near_the_least": 4, "near_means_within_angstrom": 0.35}, "Bi–Mo": {"least_angstrom": 3.94, "mean_angstrom": 4.4, "film_atoms": 9, "film_atoms_near_the_least": 5, "near_means_within_angstrom": 0.35}}, "in_the_top_angstrom_of_a_cell_of_the_bare_face": "2 O, 1 Sr and 1 Mo", "area_angstrom2": 145.0, "film_principal_strains": [-0.0274, -0.0642], "angle_as_laid_between_film_shortest_in_plane_bond_and_face_shortest_repeat_degrees": 15.9, "k_mesh": [4, 2, 1], "electron_barrier_with_HSE06_edges_eV": 0.94, "ceramic_HSE06_gap_on_its_mesh_eV": 5.23, "barrier_range_over_the_middle_atoms_eV": 0.15, "barrier_definition": "The bulk's HSE06 conduction edge, lined up on the electrostatic potential at the slab's middle atoms, less the slab's r²SCAN+rVV10 Fermi level. The range is the span of those atoms' line-ups. That span is between single sites of a thin, relaxed slab, and isn't the mean's error. In 173 test designs the innermost atoms alone moved the mean by at most about 0.25 eV.", "bulk_HSE06_and_r2SCAN_edges_seconds_on_16_CPUs": 236, "crystals": ["SrMoO₄ is indexed in I41/a, with a = 5.385 Å, c = 11.894 Å, as DFT relaxed it. It started from the Crystallography Open Database's entry 4001303, which PET-MAD relaxed first.", "Bi is indexed in R-3m, with a = 4.521 Å, c = 12.034 Å, as DFT relaxed it. It started from the Crystallography Open Database's entry 9009658, which PET-MAD relaxed first."], "structure_relaxed_by_PET_MAD": {"cell_angstrom": [[5.385, 5.385, 0.0], [-16.154, 10.769, 0.0], [0.0, 0.0, 35.041]], "elements": ["O", "O", "O", "O", "O", "O", "O", "O", "O", "O", "Sr", "Sr", "Sr", "Sr", "Sr", "Mo", "Mo", "Mo", "Mo", "Mo", "O", "O", "O", "O", "O", "O", "O", "O", "O", "O", "O", "O", "O", "O", "O", "O", "O", "O", "O", "O", "Sr", "Sr", "Sr", "Sr", "Sr", "Mo", "Mo", "Mo", "Mo", "Mo", "O", "O", "O", "O", "O", "O", "O", "O", "O", "O", "O", "O", "O", "O", "O", "O", "O", "O", "O", "O", "Sr", "Sr", "Sr", "Sr", "Sr", "Mo", "Mo", "Mo", "Mo", "Mo", "O", "O", "O", "O", "O", "O", "O", "O", "O", "O", "O", "O", "O", "O", "O", "O", "O", "O", "O", "O", "Sr", "Sr", "Sr", "Sr", "Sr", "Mo", "Mo", "Mo", "Mo", "Mo", "O", "O", "O", "O", "O", "O", "O", "O", "O", "O", "Bi", "Bi", "Bi", "Bi", "Bi", "Bi", "Bi", "Bi", "Bi", "Bi", "Bi", "Bi", "Bi", "Bi", "Bi", "Bi", "Bi", "Bi", "Bi", "Bi", "Bi", "Bi", "Bi", "Bi", "Bi", "Bi", "Bi", "Bi", "Bi", "Bi", "Bi", "Bi", "Bi", "Bi", "Bi", "Bi", "Bi", "Bi", "Bi", "Bi", "Bi", "Bi", "Bi", "Bi", "Bi", "Bi", "Bi", "Bi", "Bi", "Bi", "Bi", "Bi", "Bi", "Bi"], "positions_angstrom": [[-9.945, 14.645, 5.501], [-4.56, 9.26, 5.501], [-9.945, 9.26, 5.501], [0.824, 3.875, 5.501], [-4.56, 3.875, 5.501], [-6.207, 12.282, 5.5], [-0.823, 6.898, 5.5], [-6.207, 6.898, 5.5], [-11.592, 12.282, 5.5], [-0.823, 1.513, 5.5], [-13.46, 10.77, 6.461], [-8.075, 5.385, 6.461], [-8.075, 10.77, 6.461], [2.694, 5.385, 6.461], [-2.69, 5.385, 6.461], [-10.768, 13.463, 6.497], [-5.383, 8.078, 6.497], [-10.768, 8.078, 6.497], [0.002, 2.693, 6.497], [0.002, 8.078, 6.497], [-12.062, 8.924, 7.417], [-1.293, 8.924, 7.417], [-6.678, 8.924, 7.417], [-12.062, 14.309, 7.417], [-1.293, 3.539, 7.417], [-9.472, 12.615, 7.415], [-4.088, 7.231, 7.415], [-9.472, 7.231, 7.415], [1.297, 1.846, 7.415], [1.297, 7.231, 7.415], [-6.651, 11.555, 8.418], [-1.266, 6.171, 8.418], [-6.651, 6.171, 8.418], [-12.035, 11.555, 8.418], [4.119, 6.171, 8.418], [-14.885, 9.984, 8.419], [-4.116, 9.984, 8.419], [-9.5, 9.984, 8.419], [1.269, 4.599, 8.419], [-4.116, 4.599, 8.419], [-8.076, 13.461, 9.389], [-2.692, 8.077, 9.389], [-8.076, 8.077, 9.389], [-13.461, 13.461, 9.389], [-2.692, 2.692, 9.389], [-10.768, 10.769, 9.388], [-5.384, 5.384, 9.388], [-5.384, 10.769, 9.388], [-16.153, 10.769, 9.388], [0.001, 5.384, 9.388], [-11.525, 9.497, 10.367], [-6.14, 4.112, 10.367], [-6.14, 9.497, 10.367], [-11.525, 14.882, 10.367], [-0.756, 4.112, 10.367], [-10.014, 12.041, 10.367], [-4.629, 6.657, 10.367], [-4.629, 12.041, 10.367], [0.756, 1.272, 10.367], [0.756, 6.657, 10.367], [-7.322, 12.032, 11.444], [-1.936, 6.648, 11.438], [-7.32, 6.65, 11.444], [-12.705, 12.036, 11.442], [3.447, 6.647, 11.447], [-14.215, 9.506, 11.441], [-3.445, 9.508, 11.444], [-8.832, 9.503, 11.44], [1.937, 4.12, 11.444], [-3.447, 4.119, 11.436], [-10.764, 13.462, 12.377], [-5.379, 8.078, 12.377], [-10.773, 8.074, 12.377], [-0.002, 2.689, 12.378], [-0.001, 8.074, 12.375], [-8.077, 10.766, 12.42], [-2.691, 5.383, 12.414], [-8.074, 5.386, 12.423], [-13.459, 10.77, 12.419], [2.692, 5.382, 12.424], [-9.346, 11.556, 13.39], [-3.96, 6.171, 13.386], [-3.959, 11.558, 13.397], [-14.727, 11.557, 13.394], [1.424, 6.172, 13.396], [-12.189, 9.982, 13.388], [-6.805, 4.593, 13.392], [-6.807, 9.978, 13.394], [3.964, 4.594, 13.395], [-1.422, 4.594, 13.387], [-9.37, 14.287, 14.43], [-3.985, 8.906, 14.436], [-9.371, 8.91, 14.411], [1.398, 3.525, 14.418], [-3.986, 3.521, 14.412], [-6.778, 12.632, 14.435], [-1.394, 7.247, 14.423], [-6.779, 7.238, 14.41], [-12.16, 12.632, 14.422], [-1.396, 1.858, 14.438], [-10.768, 10.768, 15.334], [-5.372, 5.384, 15.33], [-5.388, 10.764, 15.336], [-16.144, 10.766, 15.337], [-0.012, 5.38, 15.334], [-8.075, 13.462, 15.352], [-2.68, 8.082, 15.348], [-8.078, 8.07, 15.319], [-13.455, 13.468, 15.33], [-2.702, 2.688, 15.34], [-8.89, 12.267, 16.357], [-3.492, 6.89, 16.357], [-8.895, 6.886, 16.336], [-14.27, 12.286, 16.349], [1.856, 6.886, 16.346], [-12.646, 9.269, 16.357], [-1.861, 9.272, 16.353], [-7.263, 9.242, 16.351], [3.508, 3.887, 16.348], [-1.895, 3.875, 16.357], [3.42, 7.269, 19.193], [7.543, 8.52, 19.216], [0.412, 10.324, 19.147], [4.619, 11.487, 19.141], [-2.602, 13.276, 19.225], [1.546, 14.522, 19.162], [-5.566, 16.298, 19.154], [-6.746, 12.056, 19.129], [-9.802, 15.128, 19.151], [2.833, 9.724, 20.824], [6.998, 10.949, 20.924], [-0.156, 12.714, 20.901], [-1.386, 8.537, 20.793], [-3.155, 15.735, 20.871], [-4.382, 11.52, 20.938], [-6.156, 18.71, 20.855], [-7.357, 14.494, 20.779], [5.82, 6.725, 20.95], [5.324, 9.238, 23.917], [4.128, 5.05, 23.917], [2.333, 12.23, 23.917], [1.136, 8.041, 23.917], [-0.658, 15.221, 23.917], [-1.855, 11.033, 23.917], [-3.65, 18.212, 23.917], [-4.846, 14.024, 23.917], [-7.838, 17.016, 23.917], [3.53, 7.443, 25.53], [7.718, 8.64, 25.53], [0.538, 10.435, 25.53], [4.726, 11.631, 25.53], [-2.453, 13.426, 25.53], [1.735, 14.623, 25.53], [-5.445, 16.418, 25.53], [-6.641, 12.23, 25.53], [-9.633, 15.221, 25.53], [2.931, 9.836, 27.928], [7.119, 11.033, 27.928], [-0.06, 12.828, 27.928], [-1.257, 8.64, 27.928], [-3.052, 15.819, 27.928], [-4.248, 11.631, 27.928], [-6.043, 18.811, 27.928], [-7.24, 14.623, 27.928], [5.923, 6.845, 27.928], [5.324, 9.238, 29.541], [4.128, 5.05, 29.541], [2.333, 12.23, 29.541], [1.136, 8.041, 29.541], [-0.658, 15.221, 29.541], [-1.855, 11.033, 29.541], [-3.65, 18.212, 29.541], [-4.846, 14.024, 29.541], [-7.838, 17.016, 29.541]]}, "structure_relaxed_by_DFT": {"cell_angstrom": [[5.385, 5.385, 0.0], [-16.154, 10.769, 0.0], [0.0, 0.0, 35.041]], "elements": ["O", "O", "O", "O", "O", "O", "O", "O", "O", "O", "Sr", "Sr", "Sr", "Sr", "Sr", "Mo", "Mo", "Mo", "Mo", "Mo", "O", "O", "O", "O", "O", "O", "O", "O", "O", "O", "O", "O", "O", "O", "O", "O", "O", "O", "O", "O", "Sr", "Sr", "Sr", "Sr", "Sr", "Mo", "Mo", "Mo", "Mo", "Mo", "O", "O", "O", "O", "O", "O", "O", "O", "O", "O", "O", "O", "O", "O", "O", "O", "O", "O", "O", "O", "Sr", "Sr", "Sr", "Sr", "Sr", "Mo", "Mo", "Mo", "Mo", "Mo", "O", "O", "O", "O", "O", "O", "O", "O", "O", "O", "O", "O", "O", "O", "O", "O", "O", "O", "O", "O", "Sr", "Sr", "Sr", "Sr", "Sr", "Mo", "Mo", "Mo", "Mo", "Mo", "O", "O", "O", "O", "O", "O", "O", "O", "O", "O", "Bi", "Bi", "Bi", "Bi", "Bi", "Bi", "Bi", "Bi", "Bi", "Bi", "Bi", "Bi", "Bi", "Bi", "Bi", "Bi", "Bi", "Bi", "Bi", "Bi", "Bi", "Bi", "Bi", "Bi", "Bi", "Bi", "Bi", "Bi", "Bi", "Bi", "Bi", "Bi", "Bi", "Bi", "Bi", "Bi", "Bi", "Bi", "Bi", "Bi", "Bi", "Bi", "Bi", "Bi", "Bi", "Bi", "Bi", "Bi", "Bi", "Bi", "Bi", "Bi", "Bi", "Bi"], "positions_angstrom": [[-9.945, 14.645, 5.501], [-4.56, 9.26, 5.501], [-9.945, 9.26, 5.501], [0.824, 3.875, 5.501], [-4.56, 3.875, 5.501], [-6.207, 12.282, 5.5], [-0.823, 6.898, 5.5], [-6.207, 6.898, 5.5], [-11.592, 12.282, 5.5], [-0.823, 1.513, 5.5], [-13.46, 10.77, 6.461], [-8.075, 5.385, 6.461], [-8.075, 10.77, 6.461], [2.694, 5.385, 6.461], [-2.69, 5.385, 6.461], [-10.768, 13.463, 6.497], [-5.383, 8.078, 6.497], [-10.768, 8.078, 6.497], [0.002, 2.693, 6.497], [0.002, 8.078, 6.497], [-12.062, 8.924, 7.417], [-1.293, 8.924, 7.417], [-6.678, 8.924, 7.417], [-12.062, 14.309, 7.417], [-1.293, 3.539, 7.417], [-9.472, 12.615, 7.415], [-4.088, 7.231, 7.415], [-9.472, 7.231, 7.415], [1.297, 1.846, 7.415], [1.297, 7.231, 7.415], [-6.651, 11.555, 8.418], [-1.266, 6.171, 8.418], [-6.651, 6.171, 8.418], [-12.035, 11.555, 8.418], [4.119, 6.171, 8.418], [-14.885, 9.984, 8.419], [-4.116, 9.984, 8.419], [-9.5, 9.984, 8.419], [1.269, 4.599, 8.419], [-4.116, 4.599, 8.419], [-8.076, 13.461, 9.389], [-2.692, 8.077, 9.389], [-8.076, 8.077, 9.389], [-13.461, 13.461, 9.389], [-2.692, 2.692, 9.389], [-10.768, 10.769, 9.388], [-5.384, 5.384, 9.388], [-5.384, 10.769, 9.388], [-16.153, 10.769, 9.388], [0.001, 5.384, 9.388], [-11.525, 9.497, 10.367], [-6.14, 4.112, 10.367], [-6.14, 9.497, 10.367], [-11.525, 14.882, 10.367], [-0.756, 4.112, 10.367], [-10.014, 12.041, 10.367], [-4.629, 6.657, 10.367], [-4.629, 12.041, 10.367], [0.756, 1.272, 10.367], [0.756, 6.657, 10.367], [-7.321, 12.017, 11.418], [-1.935, 6.634, 11.412], [-7.318, 6.638, 11.415], [-12.703, 12.022, 11.413], [3.45, 6.634, 11.418], [-14.219, 9.518, 11.415], [-3.449, 9.519, 11.418], [-8.837, 9.514, 11.416], [1.934, 4.132, 11.418], [-3.452, 4.131, 11.411], [-10.764, 13.464, 12.376], [-5.379, 8.079, 12.376], [-10.777, 8.073, 12.378], [-0.002, 2.69, 12.376], [-0.004, 8.075, 12.375], [-8.08, 10.765, 12.413], [-2.694, 5.382, 12.407], [-8.075, 5.387, 12.413], [-13.46, 10.771, 12.41], [2.691, 5.383, 12.415], [-9.346, 11.567, 13.372], [-3.959, 6.184, 13.369], [-3.958, 11.57, 13.379], [-14.727, 11.569, 13.375], [1.424, 6.184, 13.376], [-12.194, 9.971, 13.37], [-6.808, 4.586, 13.373], [-6.813, 9.968, 13.379], [3.958, 4.582, 13.378], [-1.426, 4.585, 13.37], [-9.371, 14.308, 14.366], [-3.983, 8.924, 14.368], [-9.376, 8.93, 14.344], [1.398, 3.543, 14.352], [-3.987, 3.545, 14.338], [-6.789, 12.613, 14.372], [-1.399, 7.23, 14.36], [-6.783, 7.224, 14.342], [-12.166, 12.61, 14.342], [-1.405, 1.839, 14.358], [-10.773, 10.77, 15.337], [-5.372, 5.392, 15.337], [-5.388, 10.766, 15.349], [-16.144, 10.773, 15.346], [-0.013, 5.38, 15.342], [-8.081, 13.463, 15.29], [-2.681, 8.086, 15.283], [-8.081, 8.074, 15.248], [-13.454, 13.467, 15.256], [-2.706, 2.688, 15.262], [-8.902, 12.288, 16.304], [-3.492, 6.914, 16.306], [-8.894, 6.904, 16.273], [-14.263, 12.299, 16.286], [1.852, 6.903, 16.277], [-12.65, 9.261, 16.294], [-1.859, 9.271, 16.281], [-7.269, 9.238, 16.28], [3.516, 3.872, 16.274], [-1.892, 3.859, 16.282], [3.479, 7.287, 19.117], [7.551, 8.558, 19.149], [0.439, 10.357, 19.083], [4.657, 11.525, 19.05], [-2.562, 13.295, 19.182], [1.567, 14.576, 19.091], [-5.528, 16.326, 19.076], [-6.682, 12.091, 19.052], [-9.759, 15.169, 19.045], [2.878, 9.751, 20.734], [7.024, 10.988, 20.844], [-0.109, 12.749, 20.839], [-1.361, 8.563, 20.712], [-3.112, 15.777, 20.789], [-4.352, 11.548, 20.89], [-6.118, 18.757, 20.751], [-7.328, 14.525, 20.692], [5.858, 6.735, 20.88], [5.308, 9.224, 23.585], [4.111, 5.036, 23.585], [2.316, 12.215, 23.585], [1.12, 8.027, 23.585], [-0.675, 15.206, 23.585], [-1.872, 11.018, 23.585], [-3.667, 18.198, 23.585], [-4.863, 14.01, 23.585], [-7.855, 17.001, 23.585], [3.513, 7.429, 25.198], [7.701, 8.625, 25.198], [0.521, 10.42, 25.198], [4.71, 11.617, 25.198], [-2.47, 13.412, 25.198], [1.718, 14.608, 25.198], [-5.462, 16.403, 25.198], [-6.658, 12.215, 25.198], [-9.65, 15.206, 25.198], [2.915, 9.822, 27.596], [7.103, 11.018, 27.596], [-0.077, 12.813, 27.596], [-1.274, 8.625, 27.596], [-3.068, 15.805, 27.596], [-4.265, 11.617, 27.596], [-6.06, 18.796, 27.596], [-7.256, 14.608, 27.596], [5.906, 6.83, 27.596], [5.308, 9.224, 29.209], [4.111, 5.036, 29.209], [2.316, 12.215, 29.209], [1.12, 8.027, 29.209], [-0.675, 15.206, 29.209], [-1.872, 11.018, 29.209], [-3.667, 18.198, 29.209], [-4.863, 14.01, 29.209], [-7.855, 17.001, 29.209]]}, "run_times": ["search of a film's placings with PET-MAD (174 atoms): 201 s on 16 vCPUs (AMD EPYC).", "r²SCAN+rVV10 relaxation of a slab (174 atoms): 590 s on 60 vCPUs (Intel Xeon).", "r²SCAN+rVV10 relaxation of a slab, 4 runs (54 to 120 atoms): 98 to 277 s each on 16 vCPUs (AMD EPYC).", "r²SCAN+rVV10 levels of a slab (174 atoms): 190 s on 60 vCPUs (AMD EPYC)."]}